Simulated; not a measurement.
{"formula": "Cu2Mn3Cr(PO4)6", "space_group": "P1", "property": "relaxed structure and formation energy", "method": {"name": "r²SCAN+U (U = 1.7 eV on Mn and 1 eV on Cr)", "program": "dft", "known_error": "On oxides and halides with a U in our tests, it missed measured formation enthalpies by 0.03 eV per atom and volumes by 1% on average. Its competing phases and elements may have used any of our builds. Put on one zero, their energies agreed within 0.13 meV per atom in nine of ten, but about one magnetic run in fifty ended in another state."}, "notes": ["A learned potential took the relaxation's first steps, and DFT finished it. No distortion of lower symmetry was looked for, except any that an order of spins or orbitals brings, so the crystal may be unstable against one.", "The hull is built from a list of measured and predicted phases of these elements, in the same method. Most of those were relaxed by a learned potential and then loosely by DFT, which in a few left the potential's cell as it was.", "The energies of the metals with a U, and of O₂, F₂ and Cl₂, each have a shift that is fitted to measured formation enthalpies.", "A label such as Cu1 counts that element's sites, in the structure's order.", "The formation energy is relative to fcc Cu, Mn's fitted energy, Cr's fitted energy, black P (measured enthalpies usually start from red P or else from white P, which lies higher) and O₂'s fitted energy.", "r²SCAN binds monovalent Cu in oxides too weakly against divalent Cu and the metal, by about 0.1 eV for each Cu atom in our test against measurement. So it makes Cu₂O unstable against CuO and Cu, though the real one is stable.", "r²SCAN+U can choose the wrong magnetic order, or give one to a crystal that really has none.", "With a U, an order of the d orbitals can distort a crystal far more than it really does."], "caution": "Some of these results are doubtful; see the notes after them.", "values": {"formation_energy_eV_per_atom": -2.118, "energy_above_hull_meV_per_atom": 48, "band_gap_eV": 0.45, "gap_is_direct": false, "least_direct_gap_eV": 0.51, "density_g_per_cm3": 3.63, "volume_Å3_per_atom": 11.61, "magnetic_order": "ferrimagnetic", "kind_of_order_is_decided_in_this_method": true, "net_moment_μB_per_formula_unit": 1.0, "dimensions_of_bonding": 3, "is_polar": true, "nearest_neighbours_Å": {"P–O": 1.5, "Mn–O": 1.83, "Cr–O": 1.93, "Cu–O": 2.0}, "neighbours": {"Cu1 and Cu2": "6 O at 2.00 to 2.39 Å", "Mn1": "6 O at 1.87 to 2.23 Å [MnO₆ octahedron, uneven bonds, angles 73 to 105°]", "Mn2 and Mn3": "6 O at 1.83 to 2.00 Å [MnO₆ octahedron, angles 76 to 100°]", "Cr": "6 O at 1.93 to 2.04 Å [CrO₆ octahedron, angles 76 to 98°]", "P1, P2, P3, P4, P5 and P6": "4 O at 1.50 to 1.58 Å", "O1, O5, O9, O12, O16, O17, O20, O21 and O24": "1 P at 1.50 to 1.53 Å and 1 Mn at 1.83 to 1.99 Å (P–O–Mn 145 to 154°)", "O2, O10 and O23": "1 P at 1.54 to 1.55 Å, 1 Mn at 1.86 to 1.89 Å (P–O–Mn 134 to 135°) and 1 Cu at 2.23 to 2.39 Å", "O3, O14, O18, O19 and O22": "1 P at 1.55 to 1.58 Å, 1 Mn at 1.93 to 2.03 Å and 1 Cu at 2.02 to 2.09 Å", "O4, O8 and O13": "1 P at 1.50 Å and 1 Cr at 1.93 to 1.94 Å (P–O–Cr 150 to 155°)", "O6 and O11": "1 P at 1.55 Å, 1 Cu at 2.01 to 2.06 Å and 1 Cr at 2.03 to 2.04 Å", "O7": "1 P at 1.53 Å, 1 Cu at 2.00 Å and 1 Mn at 2.23 Å", "O15": "1 P at 1.52 Å, 1 Cr at 1.93 Å (P–O–Cr 134°) and 1 Cu at 2.35 Å"}, "shortest_distances_of_other_pairs_Å": {"Cu–Mn": 2.87, "Cu–Cr": 2.87}, "lowest_mixture_of_other_formulas": [{"formula": "MnPO4", "space_group": "P2_1/c", "share_of_atoms": 0.417, "formation_energy_eV_per_atom": -2.34, "structure_is_by_analogy": true}, {"formula": "CuCr2(P2O7)2", "space_group": "P2_1/c", "share_of_atoms": 0.292, "formation_energy_eV_per_atom": -2.324, "structure_is_by_analogy": true}, {"formula": "Cu2P2O7", "space_group": "C2/c", "share_of_atoms": 0.229, "formation_energy_eV_per_atom": -1.905, "structure_is_from": "the Materials Project"}, {"formula": "MnO2", "space_group": "P4_2/mnm", "share_of_atoms": 0.042, "formation_energy_eV_per_atom": -1.836, "structure_is_from": "the Materials Project"}, {"formula": "O2", "share_of_atoms": 0.021}], "energy_above_that_mixture_meV_per_atom": 48}, "structure": {"cell": {"a": 8.203, "b": 8.263, "c": 8.422, "alpha": 117.86, "beta": 91.93, "gamma": 118.6}, "sites": [["Cu", "1a", 0, 0, 0], ["Cu", "1a", 0.4962, 0.9912, 0.4867], ["Mn", "1a", 0.1326, 0.7023, 0.8394], ["Mn", "1a", 0.6362, 0.708, 0.3462], ["Mn", "1a", 0.8566, 0.2792, 0.1353], ["Cr", "1a", 0.359, 0.2761, 0.6346], ["P", "1a", 0.044, 0.7736, 0.5188], ["P", "1a", 0.2444, 0.4785, 0.0239], ["P", "1a", 0.4575, 0.2101, 0.2437], ["P", "1a", 0.5417, 0.789, 0.7427], ["P", "1a", 0.7503, 0.5106, 0.9611], ["P", "1a", 0.9414, 0.2004, 0.4519], ["O", "1a", 0.0096, 0.555, 0.364], ["O", "1a", 0.0492, 0.8007, 0.7127], ["O", "1a", 0.0766, 0.3009, 0.0494], ["O", "1a", 0.1066, 0.1782, 0.4917], ["O", "1a", 0.188, 0.6105, 0.987], ["O", "1a", 0.2483, 0.9564, 0.5413], ["O", "1a", 0.2577, 0.0463, 0.0839], ["O", "1a", 0.2992, 0.3485, 0.8693], ["O", "1a", 0.3817, 0.8207, 0.7981], ["O", "1a", 0.4031, 0.653, 0.2245], ["O", "1a", 0.4497, 0.1703, 0.4068], ["O", "1a", 0.5078, 0.442, 0.3225], ["O", "1a", 0.5078, 0.5722, 0.689], ["O", "1a", 0.5624, 0.8244, 0.5744], ["O", "1a", 0.5919, 0.3265, 0.7669], ["O", "1a", 0.6144, 0.1799, 0.169], ["O", "1a", 0.6798, 0.6242, 0.1154], ["O", "1a", 0.7339, 0.0043, 0.4177], ["O", "1a", 0.7437, 0.973, 0.9108], ["O", "1a", 0.8289, 0.3991, 0.0088], ["O", "1a", 0.8841, 0.8053, 0.4746], ["O", "1a", 0.9139, 0.6987, 0.9474], ["O", "1a", 0.9283, 0.1706, 0.2545], ["O", "1a", 0.9552, 0.4017, 0.6035]], "relaxed_in": "r²SCAN+U (U = 1.7 eV on Mn and 1 eV on Cr)", "before_relaxation": {"source": "a calculated one from the Alexandria database", "space_group": "R3", "cell": {"a": 8.528, "c": 20.806}, "sites": [["Cu", "3a", 0, 0, 0], ["Cu", "3a", 0, 0, 0.5002], ["Mn", "3a", 0, 0, 0.1411], ["Mn", "3a", 0, 0, 0.3571], ["Mn", "3a", 0, 0, 0.8577], ["Cr", "3a", 0, 0, 0.6397], ["P", "9b", 0.0428, 0.3755, 0.4166], ["P", "9b", 0.0438, 0.6669, 0.9151], ["O", "9b", 0.0002, 0.196, 0.6887], ["O", "9b", 0.0044, 0.8074, 0.3108], ["O", "9b", 0.0147, 0.1795, 0.4227], ["O", "9b", 0.0296, 0.8433, 0.922], ["O", "9b", 0.1404, 0.4676, 0.479], ["O", "9b", 0.1423, 0.6683, 0.8535], ["O", "9b", 0.1658, 0.6826, 0.2419], ["O", "9b", 0.1746, 0.4836, 0.7446]]}}, "notes_on_the_results": {"notes": ["The crystal's relaxation began in space group R3 with 36 atoms in the primitive cell, and didn't keep that symmetry.", "Through its 6 O, Cu1 shares faces with 2 Mn, and corners with 6 P. Through its 6 O, Cu2 shares faces with 1 Mn and 1 Cr, and corners with 6 P. Through its 6 O, each Mn shares a face with 1 Cu, and corners with 6 P. Through its 6 O, Cr shares a face with 1 Cu, and corners with 6 P. Through its 4 O, each P shares corners with 2 Cu, 3 Mn and 1 Cr.", "No other structure of this formula was found to lie lower.", "The starting structure's symmetry leaves electrons in a partly filled degenerate level, so strains that split it were tried too, and led to this state.", "Occupations of the d shells' natural orbitals, out of 1 for each spin, with U = 1 eV on Cr and 1.7 eV on Mn: Mn3, majority 0.99 × 3, 0.45 × 2 and minority 0.30, 0.28, 0.16, 0.15, 0.12; Mn2, majority 0.99 × 3, 0.47, 0.45 and minority 0.30, 0.29, 0.15 × 2, 0.12; Mn1, majority 0.99 × 3, 0.96, 0.39 and minority 0.23, 0.15, 0.09, 0.07, 0.06; Cr, majority 0.98, 0.97 × 2, 0.28, 0.26 and minority 0.23, 0.21, 0.10, 0.09, 0.08.", "The electrons with a U may settle in several states, and this is the lowest that a search found in this cell. The orbitals with a U have less symmetry than the starting structure, and the atoms were free to follow.", "The band gap is indirect, from the zone-boundary point k = (0, 0.5, −0.5) to the zone-boundary point k = (0.5, −0.5, 0). Both edges of the gap belong to the minority spin. The least direct gap within one spin lies at the zone-boundary point k = (0.5, −0.5, 0). Here k is in the reciprocal axes of the conventional cell.", "The crystal has moments on Cu, which has no U, and in our tests on such compounds the gap in r²SCAN+U was typically a third of HSE06's."]}, "run_times": {"relaxation_and_ground_state": ["The learned potential PET-OMat, first guess at the structure, which DFT may not use (36 atoms): 10 s on 4 vCPUs (Intel Xeon).", "r²SCAN+U single point, 34 runs: from 35 s (36 atoms, 4×4×4 k-mesh, spin-polarised, light settings) to 4.3 min (36 atoms, 6×6×6 k-mesh, spin-polarised) on 16 vCPUs (AMD EPYC), summing to 40 min.", "r²SCAN+U search for the lowest filling of the orbitals, 3 runs (36 atoms, spin-polarised, light settings): from 57 s to 4.2 min (both of those: 8 k-points) on 4 vCPUs (AMD EPYC), summing to 8.8 min.", "r²SCAN+U single point, 158 runs (spin-polarised): from 20 s (36 atoms, 4×4×4 k-mesh, light settings) to 6.3 min (72 atoms, 32 k-points, light settings) on 16 vCPUs (AMD EPYC), summing to 2.7 h.", "r²SCAN+U relaxation (36 atoms, 98 k-points, spin-polarised, 13 steps): 15 min on 16 vCPUs (AMD EPYC).", "r²SCAN+U relaxation, 15 runs (spin-polarised): from 66 s (36 atoms, 98 k-points, 6 steps) to 21 min (72 atoms, 60 k-points, 17 steps) on 16 vCPUs (AMD EPYC), summing to 95 min.", "r²SCAN+U single point with band energies, 3 runs (36 atoms, 5×5×5 k-mesh, spin-polarised): from 1.9 min (bands at 15 k-points) to 4.3 min (bands at 232 k-points) on 16 vCPUs (AMD EPYC), summing to 8.9 min.", "Together these used 87 vCPU-hours."]}}